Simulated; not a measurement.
{"formula": "HgCrF5", "space_group": "C2/c", "property": "electric field gradients and quadrupole couplings", "method": {"name": "r²SCAN+U (U = 1 eV on Cr)", "program": "dft", "known_error": "These runs use the DFT code's usual PAW data, as the ground state did."}, "notes": ["The gradients are for atoms at rest. Vzz is the tensor's principal value of largest size. A coupling is the size of eQVzz/h, for the isotope's tabulated quadrupole moment Q (Stone, IAEA, INDC(NDS)-0833, 2021). A site's number counts its element's sites in the structure's order.", "Spin–orbit coupling is left out, which can move the gradients at and beside Hg. In our tests it moved some heavy elements' by next to nothing, and Bi's in Bi₂Se₃ by over half.", "We haven't compared a gradient at Hg with measurement, so the known error doesn't cover it.", "The gradients are those of the magnetic state, whose order, uneven filling of the orbitals or slight distortion can give a site a gradient or an asymmetry that the structure's symmetry forbids. Where it makes a site's atoms differ, the largest is given. An NQR line leaves out the hyperfine field of that order, which would split it.", "The remaining notes are on the crystal's structure and ground state.", "In our tests on five chlorides and bromides, the gap in r²SCAN with a U was up to 1.5 eV too narrow. We have tested no fluoride, whose gap may be several eV too narrow.", "r²SCAN+U can choose the wrong magnetic order, or give one to a crystal that really has none."], "caution": "Some of these results are doubtful; see the notes after them.", "structure": {"cell": {"a": 8.637, "b": 6.503, "c": 7.605, "beta": 113}, "sites": [["Hg", "4e", 0, 0.468, 0.25], ["Cr", "4a", 0, 0, 0], ["F", "4e", 0, 0.0547, 0.25], ["F", "8f", 0.0517, 0.2847, 0.9939], ["F", "8f", 0.2297, 0.0743, 0.6153]], "relaxed_in": "r²SCAN+U (U = 1 eV on Cr)", "starting_structure": "a calculated one, made by putting other elements into a structure from the Materials Project or the Crystallography Open Database and relaxing it with the learned potential PET-OMat"}, "values": {"sites": {"Hg": {"Vzz_1e21_V_per_m2": -19.1, "asymmetry": 0.47, "Vzz_axis": "towards a neighbouring F", "isotope": "201Hg", "quadrupole_coupling_size_MHz": 178, "highest_NQR_line_MHz": 92.5}, "Cr": {"Vzz_1e21_V_per_m2": 3.44, "asymmetry": 0.35, "isotope": "53Cr", "quadrupole_coupling_size_MHz": 12.5, "highest_NQR_line_MHz": 6.37}, "F1": {"Vzz_1e21_V_per_m2": 12.3, "asymmetry": 0.42}, "F2": {"Vzz_1e21_V_per_m2": 8.29, "asymmetry": 0.96}, "F3": {"Vzz_1e21_V_per_m2": 15.3, "asymmetry": 0.1}}}, "ground_state": {"method": "r²SCAN+U", "program": "dft", "energy_above_hull_meV_per_atom": 32, "magnetic_order": "antiferromagnetic"}, "notes_on_the_results": {"notes": ["Where the asymmetry is near 1, Vzz's sign and axis say little."]}, "run_times": {"this_property": ["r²SCAN+U single point with electric field gradients (14 atoms, 196 k-points, spin-polarised): 36 s on 4 vCPUs (AMD EPYC)."]}}